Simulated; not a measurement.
{"formula": "VI3", "space_group": "C2/c", "property": "relaxed structure and formation energy", "method": {"name": "r²SCAN+U+rVV10 (U = 1 eV on V)", "program": "our DFT code", "known_error": "On oxides and halides with a U in our tests, it missed measured formation enthalpies by 0.03 eV per atom and volumes by 2% on average. Its competing phases and elements may have used any of our builds. Put on one zero, their energies agreed within 0.13 meV per atom in nine of ten, but about one magnetic run in fifty ended in another state."}, "notes": ["The values with spin–orbit coupling rest on a further run, with no atom moved and the spins started along c. All the others leave it out. In our tests on six compounds, our DFT code and VASP differed by 0.01 eV per atom on average in the coupling's effect on the formation energy.", "The hull is built from a list of measured and predicted phases of these elements, in the same method. Most of those were relaxed by a learned potential and then loosely by DFT, which in a few left the potential's cell as it was.", "The energies of the metals with a U, and of O₂, F₂ and Cl₂, each have a shift that is fitted to measured formation enthalpies.", "A label such as I1 counts that element's sites, in the structure's order.", "The formation energy is relative to V's fitted energy and solid I₂.", "Its gap is called direct or indirect in the zone of the magnetic cell, which is twice as large as the crystal's primitive cell and folds its bands.", "In our tests on five chlorides and bromides, the gap in r²SCAN with a U was up to 1.5 eV too narrow.", "With spin–orbit coupling a gap in r²SCAN+U+rVV10 is usually too narrow, so it needn't be nearer the real one than the gap without.", "r²SCAN+U+rVV10 can choose the wrong magnetic order, or give one to a crystal that really has none.", "With a U, an order of the d orbitals can distort a crystal far more than it really does."], "caution": "Some of these results are doubtful; see the notes after them.", "values": {"formation_energy_eV_per_atom": -0.555, "energy_above_hull_meV_per_atom": 30, "band_gap_eV": 0.78, "gap_is_direct": false, "least_direct_gap_eV": 0.81, "density_g_per_cm3": 4.99, "volume_Å3_per_atom": 35.93, "magnetic_order": "antiferromagnetic", "kind_of_order_is_decided_in_this_method": true, "net_moment_μB_per_formula_unit": 0.0, "formation_energy_with_spin_orbit_eV_per_atom": -0.54, "band_gap_with_spin_orbit_eV": 0.57, "dimensions_of_bonding": 1, "is_polar": false, "nearest_neighbours_Å": {"V–I": 2.73}, "neighbours": {"V": "6 I (2 at 2.73, 2 at 2.77 and 2 at 2.81 Å) and 2 V at 3.33 Å [VI₆ octahedron, angles 87 to 93°]", "I1": "2 V at 2.77 Å (74° apart)", "I2": "2 V at 2.73 and 2.81 Å (74° apart)"}, "lowest_mixture_of_other_formulas": [{"formula": "VI2", "space_group": "P-3m1", "share_of_atoms": 0.75, "formation_energy_eV_per_atom": -0.774, "structure_is_from": "the Materials Project"}, {"formula": "I2", "share_of_atoms": 0.25}], "energy_above_that_mixture_meV_per_atom": 25}, "measured": ["Measured on VI3 (phase not stated): band gap 0.7 eV (bulk).", "Measured on VI3 (phase not stated): density 5.2 g/cm³.", "Measured on VI3 (rhombohedral, R-3): density 5.21 g/cm³.", "Measured on VI3 (phase not stated): formation enthalpy -270.7 kJ/mol (298 K).", "Measured on VI3 (phase not stated): formation enthalpy -280.5 kJ/mol, or -0.7268 eV/atom (298 K).", "Measured on VI3 (phase not stated): formation enthalpy -280.3 kJ/mol (298 K).", "Measured on VI3 (R-3): saturation moment per atom 0.3 μB (magnetization)."], "structure": {"cell": {"a": 12.26, "b": 7.047, "c": 6.656, "beta": 91.17}, "sites": [["V", "4a", 0, 0, 0], ["I", "4e", 0, 0.3135, 0.25], ["I", "8f", 0.1566, 0.1572, 0.7465]], "relaxed_in": "r²SCAN+U+rVV10 (U = 1 eV on V)", "before_relaxation": {"source": "a calculated one from the Open Quantum Materials Database", "space_group": "P-62m", "cell": {"a": 7.351, "c": 6.578}, "sites": [["V", "2e", 0, 0, 0.2393], ["I", "3f", 0.3028, 0, 0], ["I", "3g", 0.7042, 0, 0.5]]}}, "notes_on_the_results": {"notes": ["DFT reaches this structure both by itself and after a learned potential has taken the relaxation's first steps. No distortion of lower symmetry was looked for, except any that an order of spins or orbitals brings, so the crystal may be unstable against one.", "The crystal's relaxation began in space group P-62m with 8 atoms in the primitive cell, and didn't keep that symmetry.", "Through its 6 I, V shares faces with 2 V.", "The strongest bonds, judged by their lengths, form chains, and the shortest contact between those is I–I at 4.19 Å.", "The crystal lies 30 meV per atom above another structure of this formula, one built by analogy with a form of VCl₃, in space group P-1. That structure has a formation energy of −0.585 eV per atom and 35.4 Å³ per atom, and is listed with 8 atoms in its primitive cell. On its own mesh of k-points, that structure's gap is 0.8 eV in r²SCAN+U+rVV10 (a full calculation may find another magnetic order, and a gap that differs by about 1 eV).", "Occupations of the d shells' natural orbitals, out of 1 for each spin, with U = 1 eV on V: V, majority 0.99, 0.98, 0.42, 0.32, 0.17 and minority 0.26, 0.24, 0.09, 0.07, 0.05.", "The electrons with a U may settle in several states, and this is the lowest that a search found in this cell. The orbitals with a U have less symmetry than the starting structure, and the atoms were free to follow."]}, "run_times": {"relaxation_and_ground_state": ["The learned potential PET-OMat, first guess at the structure, which DFT may not use (8 atoms): 10 s on 4 vCPUs (Intel Xeon).", "Our DFT code, r²SCAN+U+rVV10 single point, 29 runs (8 atoms): from 17 s (45 k-points, light settings) to 85 s (36 k-points, spin-polarised) on 4 vCPUs (Intel Xeon), summing to 22 min.", "Our DFT code, r²SCAN+U+rVV10 single point, 14 runs (spin-polarised): from 15 s (16 atoms, 24 k-points, light settings) to 2.0 min (32 atoms, 12 k-points, light settings) on 16 vCPUs (Intel Xeon), summing to 9.4 min.", "Our DFT code, r²SCAN+U+rVV10 search for the lowest filling of the orbitals, 5 runs (spin-polarised, light settings): from 4.9 min to 12 min (both of those: 8 atoms, 8 k-points) on 4 vCPUs (Intel Xeon), summing to 45 min.", "Our DFT code, r²SCAN+U+rVV10 relaxation, 8 runs (spin-polarised): from 10 s (8 atoms, 32 k-points, 3 steps) to 3.9 min (16 atoms, 80 k-points, 2 steps) on 16 vCPUs, summing to 11 min.", "Our DFT code, r²SCAN+U+rVV10 relaxation (8 atoms, 36 k-points, spin-polarised, 5 steps): 70 s on 4 vCPUs (Intel Xeon).", "Our DFT code, r²SCAN+U+rVV10 single point with band energies, 4 runs (16 atoms, spin-polarised): from 35 s (24 k-points, bands at 15 k-points) to 2.2 min (80 k-points, bands at 132 k-points) on 16 vCPUs, summing to 6.2 min.", "Our DFT code, r²SCAN+U+rVV10+SOC single point with band energies, 2 runs (16 atoms, 24 k-points): 1.8 min (with a search for the band edges over many further k-points) and 2.1 min (bands at 15 k-points) on 16 vCPUs (Intel Xeon).", "Together these used 13 vCPU-hours."]}}